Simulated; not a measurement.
{"formula": "Fe2Pt9Ag", "space_group": "P4/mmm", "property": "Bader charges", "method": {"name": "r²SCAN, with Bader's analysis of the density", "program": "our DFT code", "known_error": "In our tests on over 100 crystals, our DFT code's and VASP's mean charges of an element differed by 0.01 e in the median, and by about 0.3 e at most, in perchlorates, where our DFT code's match a calculation with all the electrons."}, "notes": ["Sites are numbered by element in the order of the structure's list, and are given only where an element's atoms differ by 0.05 e or more.", "A Bader charge is not an oxidation state: in a salt it's usually smaller, and in an alloy it also counts how the atoms share the space.", "Our own script averages the atoms' charges, and gives any maximum of the density on a bond between two like atoms of a non-metal or metalloid to those atoms.", "Electrons between the atoms, as in an electride, count as an atom's unless the density has a maximum there.", "The values leave out spin–orbit coupling.", "The remaining notes are on the crystal's structure and ground state.", "r²SCAN puts the magnetic metals Cr, Fe and Co too low in energy beside many of their compounds, so one that has been made can seem unstable, most of all where that element is among its competing phases.", "r²SCAN can give a metal moments that are too large, or that the real one lacks, and can choose the wrong order."], "values": {"mean_charges_e": {"Fe": 1.06, "Pt": -0.27, "Ag": 0.32}, "charges_of_unlike_sites_e": {"Pt1": -0.17, "Pt2": -0.33, "Pt3": -0.3, "Pt4": -0.25}, "mean_basin_volumes_Å3": {"Fe": 9.4, "Pt": 16.4, "Ag": 13.5}}, "structure": {"cell": {"a": 3.918, "c": 11.723}, "sites": [["Fe", "2g", 0, 0, 0.3314], ["Pt", "1c", 0.5, 0.5, 0], ["Pt", "2e", 0, 0.5, 0.5], ["Pt", "2h", 0.5, 0.5, 0.3375], ["Pt", "4i", 0, 0.5, 0.1756], ["Ag", "1a", 0, 0, 0]], "relaxed_in": "r²SCAN", "starting_structure": "a calculated one from the Alexandria database"}, "ground_state": {"method": "r²SCAN", "program": "our DFT code", "energy_above_hull_meV_per_atom": 20, "magnetic_order": "ferromagnetic"}, "run_times": {"this_property": ["Our DFT code, r²SCAN single point with Bader charges (12 atoms, 648 k-points, spin-polarised): 35 s on 16 vCPUs (AMD EPYC)."]}}